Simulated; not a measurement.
{"formula": "Ca3NiGa3Ge2", "space_group": "P-62m", "property": "plasma frequency and Fermi velocity", "method": {"name": "r²SCAN", "program": "The DFT code and BoltzTraP2 26.3.1", "known_error": "In our tests on 28 metals, its plasma frequencies missed the measured ones by 13% in the median and were mostly too high, most of all in the magnets Fe and FeSn, at 1.7 and 2.6 times the measured."}, "notes": ["BoltzTraP2 interpolated the bands from 112 irreducible k-points. The sums over the Fermi surface are at 300 K, without spin–orbit coupling. The plasma frequency is Drude's, unscreened. All electrons are taken to have one mean free path λ, which isn't calculated. Correlations that make electrons heavier are left out."], "values": {"plasma_frequency_eV": 3.39, "rms_fermi_velocity_1e5_m_per_s": 5.67, "resistivity_times_mean_free_path_1e-16_ohm_m2": 26.0, "lowest_plasma_frequency_eV": 2.92, "highest_plasma_frequency_eV": 3.61, "resistivity_times_mean_free_path_along_best_axis_1e-16_ohm_m2": 24.2, "resistivity_times_mean_free_path_along_worst_axis_1e-16_ohm_m2": 30.6}, "structure": {"cell": {"a": 6.909, "c": 4.276}, "sites": [["Ca", "3f", 0.414, 0, 0], ["Ni", "1a", 0, 0, 0], ["Ga", "3g", 0.7715, 0, 0.5], ["Ge", "2d", "1/3", "2/3", 0.5]], "relaxed_in": "r²SCAN", "starting_structure": "a calculated one from the Alexandria database"}, "ground_state": {"method": "r²SCAN", "program": "dft", "energy_above_hull_meV_per_atom": 77, "magnetic_order": "none"}, "notes_on_the_results": {"notes": ["The plasma frequency is 3.61 eV in the ab plane and 2.92 along c, with a root mean square of 3.39. On their own k-mesh, these sums have 0.27 states per eV and atom at the Fermi level.", "The resistivity times λ is 24.2 × 10⁻¹⁶ Ω m² in the ab plane and 30.6 along c, with a harmonic mean of 26.0."]}, "run_times": {"this_property": ["r²SCAN single point with band energies, 2 runs (9 atoms, 324 k-points): 33 s (bands at 48 k-points) and 45 s (bands at 112 k-points) on 4 vCPUs (Intel Xeon).", "r²SCAN single point with band energies (9 atoms, 324 k-points, bands at 320 k-points): 23 s on 16 vCPUs (Intel Xeon).", "BoltzTraP2, band interpolation and Boltzmann transport, 2 runs (9 atoms, 4 bands): 6 s (48 irreducible k-points) and 6 s (112 irreducible k-points) on 4 vCPUs (Intel Xeon).", "Together these used 12 vCPU-minutes."]}}